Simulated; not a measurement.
{"formula": "K2Pa2O5F2", "space_group": "I4/mmm", "property": "refractive index and optical absorption", "method": {"name": "r²SCAN by independent particles, moved to HSE06's gap, without excitons, local fields, phonons or spin–orbit coupling", "program": "dft", "known_error": "In our tests on 54 crystals with direct gaps over 1.2 eV, it missed the refractive index measured below the gap by 3% on average, while Abbe numbers were about a quarter too high, and absorption near the edge was often only half the measured."}, "notes": ["If p, d or f levels of Pa form a band edge, spin–orbit coupling mixes them, which can brighten a weak or forbidden transition, though not one that parity forbids, and can shrink the spread between polarisations. r²SCAN misplaces the f levels of Pa, so the transitions from or to them are unreliable.", "The onsets share the error of HSE06's gap. In our three tests on gaps that end in an empty f level, HSE06 without spin–orbit coupling lay 0 to 1.1 eV above the measured optical gap.", "The remaining notes are on the crystal's structure and ground state.", "Few compounds of Pa have been made, so a missing competing phase is likelier than usual.", "Where empty 5f levels set the gap, that in r²SCAN can be far narrower than a hybrid functional's, and we haven't tested it against measurement.", "With spin–orbit coupling a gap in r²SCAN is usually too narrow, so it needn't be nearer the real one than the gap without."], "caution": "Some of these results are doubtful; see the notes after them.", "values": {"refractive_index_at_long_wavelengths": 1.74, "electronic_permittivity": 3.03, "refractive_index_at_589_nm": 1.77, "refractive_index_at_589_nm_by_polarisation": {"across c": 1.8, "along c": 1.71}, "birefringence_at_long_wavelengths": 0.08, "birefringence_at_589_nm": 0.087, "abbe_number": 36, "onset_of_direct_absorption_at_1_per_μm_eV": 5.31, "onset_above_band_gap_eV": 0.58, "onset_of_direct_absorption_at_10_per_μm_eV": 5.59, "direct_absorption_at_589_nm_per_μm": 0, "efficiency_of_an_ideal_solar_cell_0.5_μm_thick_by_direct_absorption_percent": 0.0}, "structure": {"cell": {"a": 4.253, "c": 22.807}, "sites": [["K", "4e", 0, 0, 0.3107], ["Pa", "4e", 0, 0, 0.0929], ["O", "2a", 0, 0, 0], ["O", "8g", 0, 0.5, 0.1073], ["F", "4e", 0, 0, 0.1961]], "relaxed_in": "r²SCAN", "starting_structure": "a calculated one from the Alexandria database"}, "ground_state": {"method": "r²SCAN", "program": "dft", "energy_above_hull_meV_per_atom": 54, "magnetic_order": "none"}, "notes_on_the_results": {"notes": ["Every transition is moved up by 1.61 eV, which makes the least direct gap 4.93 eV, as in HSE06. The band gap in HSE06 is 4.73 eV, and without phonons nothing is absorbed between the two.", "The transition across r²SCAN's least direct gap, at Γ, is weak: its Kane energy 2|p|²/m is 0.02 eV, as a mean over polarisations (0.04 across c and 0.00 along c). Several states lie at each end, and the Kane energy is summed over those at one end. The first transition at that point whose mean Kane energy is 1 eV or more lies 2.61 eV higher.", "Direct absorption that is under 1 per μm, but can still matter in a thick piece, begins at the least direct gap of 4.93 eV.", "Some polarisation reaches 1 per μm at 5.15 eV, and at 5.41 eV all of them do, a spread of 0.27 eV. By axis, it is first reached at 5.41 eV across c and 5.15 eV along c.", "Up to 12 eV, the mean ε₂, smoothed by 0.1 eV, has peaks of 3.4 at 6.7 eV, 2.3 at 8.7 eV and 3.9 at 9.8 eV.", "Spin–orbit coupling, which is left out, narrows the least direct gap by 0.58 eV, and may move the onsets by as much."]}, "run_times": {"this_property": ["HSE06 single point with band energies (11 atoms, 25 k-points, bands at 4 k-points): 39 s on 16 vCPUs (Intel Xeon).", "r²SCAN single point with independent-particle optics (11 atoms, 100 k-points, 50-point k-mesh for the optics, 109 bands, k·p interpolation between the k-points): 38 s on 4 vCPUs (Intel Xeon).", "r²SCAN single point with independent-particle optics (11 atoms, 100 k-points, 1 k-point for the optics, 44 empty bands): 15 s on 4 vCPUs (Intel Xeon).", "Together these used 14 vCPU-minutes."]}}